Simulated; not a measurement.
{"formula": "CrRu4Ga3", "space_group": "I4/mmm", "property": "magnetocrystalline anisotropy and orbital moments", "method": {"name": "r²SCAN with spin–orbit coupling, in the projected form, by second variation, summed by tetrahedra", "program": "dft", "known_error": "On 20 ferromagnetic metals in our tests, given their measured structures and orders, it had the measured easy direction for 16 and the anisotropy constant within a factor of two for 10, but another order can reverse its sign. r²SCAN has no unique form for spins that can tilt. On 60 random magnets with small cells, in the DFT code but with smearing, older PAW data and coarser k-meshes, the spin–orbit part in its multicollinear form, which we trust less, differed from the projected form's by a median of 21%, and had the other sign for 6. In the projected form, second variation came within 10% of self-consistent runs for 56 of the 58 of those that had both."}, "notes": ["The anisotropy is for 0 K, and includes the dipolar energy. We haven't tested the orbital moments against measurements.", "The remaining notes are on the crystal's structure and ground state.", "r²SCAN puts the magnetic metals Cr, Fe and Co too low in energy beside many of their compounds, so one that has been made can seem unstable, most of all where that element is among its competing phases.", "r²SCAN can give a metal moments that are too large, or that the real one lacks, and can choose the wrong order."], "structure": {"cell": {"a": 4.243, "c": 11.956}, "sites": [["Cr", "2a", 0, 0, 0], ["Ru", "8g", 0, 0.5, 0.1268], ["Ga", "2b", 0, 0, 0.5], ["Ga", "4e", 0, 0, 0.249]], "relaxed_in": "r²SCAN", "starting_structure": "a calculated one from the Alexandria database"}, "values": {"anisotropy_constant_MJ_per_m3": -1.1, "anisotropy_energy_meV_per_magnetic_atom": -0.74, "easy_plane_at_right_angles_to": "c", "direction_is_clear_of_the_k_point_error": true, "spin_magnetisation_T": 0.14, "orbital_moments_μB": {"spins along c": {"Ru": 0.03}, "spins along a": {"Ru": 0.036}}}, "ground_state": {"method": "r²SCAN", "program": "dft", "energy_above_hull_meV_per_atom": 2, "magnetic_order": "ferromagnetic"}, "notes_on_the_results": {"notes": ["Spin–orbit coupling is added to the collinear state by second variation. In r²SCAN the spin moments within atomic spheres are Cr 2.49, Ru −0.32 μB. The magnetic atoms are taken to be those of Cr.", "The spins lie in the plane at right angles to c. Along c they cost 0.74 meV per magnetic atom more, so K = −1.10 MJ/m³, to within about 0.10 from the k-points and how they are summed.", "In meV per magnetic atom, the energy along a less that along c is made of −0.60 from spin–orbit coupling in second variation with smearing, −0.13 from removing the smearing and −0.01 from the dipolar fields between the atoms (without a sample's shape). Half the change in each element's spin–orbit energy is Cr −0.04, Ru −0.51, Ga −0.01. That splits what two elements cause together equally between them, and would add up to the first part if second order were exact.", "Orbital moments are means over a site's atoms, projected on orthogonalised (Löwdin) atomic orbitals, in second variation, and positive where parallel to the atom's spin.", "The anisotropy field 2|K|/M would be 20.2 T, but no field, magnetic hardness or energy product is given as a value where μ₀M is under 0.2 T.", "The dipolar part is summed over the spin density of the run without spin–orbit coupling. It leaves out each atom's field on itself, taking an atom to be all the points that lie nearest to it.", "In its projected form, r²SCAN sees the spin density only along the direction that is being tested, so a tilt of the spins away from that direction has no exchange field.", "The finest k-mesh has 11,664 points. The directions' energies are summed on it by tetrahedra, which have no smearing but converge more slowly with the k-mesh. The density, the spin and orbital moments and the elements' shares have a Gaussian smearing of 0.1 eV. The PAW data and the cutoff, of 528 eV, are the defaults of the DFT code."]}, "run_times": {"this_property": ["r²SCAN single point (8 atoms, 432 k-points, spin-polarised): 19 s on 4 vCPUs (Intel Xeon).", "NumPy and SciPy, dipolar sum over the spin density: 4 s on 4 vCPUs (Intel Xeon).", "r²SCAN single point with force-theorem magnetic anisotropy, continued from the converged state, 2 runs (8 atoms, 432 k-points, spin-polarised): 2.6 min (3,456-point k-mesh for the non-self-consistent bands) and 5.8 min (11,664-point k-mesh for the non-self-consistent bands) on 4 vCPUs (Intel Xeon).", "Together these used 35 vCPU-minutes."]}}